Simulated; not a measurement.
{"formula": "BiB3O6", "space_group": "C2", "property": "the elastic constants, and the bulk, shear and Young's moduli", "method": {"name": "small strains, starting from the crystal as relaxed in r²SCAN+rVV10", "program": "our DFT code", "run_in": "r²SCAN+rVV10", "as_run": ["Our DFT code strained the relaxed crystal, in r²SCAN+rVV10."], "by_quantity": ["bulk modulus: r²SCAN+rVV10, Hill's mean"], "in_general": "The cell is strained slightly along each independent direction, its atoms are relaxed, and the elastic constants are read from the stresses, in the ground state's own method and magnetic order. The moduli are Hill's means for a dense polycrystal at 0 K. They say how a perfect crystal gives at first, and nothing of when it yields or breaks. Our DFT code, VASP or ABINIT gives the forces and stresses, and our own scripts fit the constants to them. Outside our DFT code they also relax the atoms, and they correct VASP's stress for its cutoff."}, "notes": ["Our DFT code strained the relaxed crystal, in r²SCAN+rVV10."], "caution": "Some of these results are doubtful; see the notes after them.", "structure": {"cell": {"a": 7.24, "b": 4.765, "c": 6.475, "beta": 104.7}, "sites": [["Bi", "2a", 0, 0, 0], ["B", "2b", 0, 0.6758, 0.5], ["B", "4c", 0.2479, 0.5308, 0.3049], ["O", "4c", 0.0915, 0.8627, 0.6829], ["O", "4c", 0.1421, 0.4983, 0.4464], ["O", "4c", 0.2067, 0.6884, 0.1229]], "relaxed_in": "r²SCAN+rVV10", "starting_structure": "a measured one from the Crystallography Open Database"}, "values": {"bulk_modulus_in_GPa": 55, "shear_modulus_in_GPa": 38, "Young's_modulus_in_GPa": 93}, "notes_on_the_results": {"notes": ["Elastic constants in GPa (atoms relaxed under strains of about 1%, x along a and y in the plane of a and b): C₁₁ = 245, C₁₂ = 66.6, C₁₃ = 71.3, C₂₂ = 48.3, C₂₃ = 9.1, C₃₃ = 138, C₄₄ = 21.2, C₅₅ = 90.2, C₆₆ = 77.7, C₁₅ = −64.9, C₂₅ = 15.8, C₃₅ = −55.5, C₄₆ = −3.2.", "A polycrystal, by Hill's mean: bulk modulus 55.4 GPa, shear modulus 38.0 GPa, Young's modulus 92.8 GPa, Poisson's ratio 0.22. The crystal is so anisotropic that the mean is only a rough guide, since Reuss's and Voigt's bounds put the bulk modulus between 30.1 and 80.7 GPa and the shear modulus between 19.2 and 56.8 GPa."]}, "run_times": {"this_calculation": ["Our DFT code, r²SCAN+rVV10 relaxation in a fixed cell for the elastic constants, 9 runs (10 atoms, 180 k-points): from 22 s to 69 s (both of those: 7 steps) on 16 vCPUs, summing to 6.5 min."]}}